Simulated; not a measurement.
{"formula": "Ca2Cu3AuSn4", "space_group": "P-4m2", "property": "optical response and colour of a metal", "method": {"name": "r²SCAN", "program": "dft", "known_error": "In our tests on 21 metals, its reflectance near 633 nm missed the measured one by 4 percentage points in the median, but by 19 to 28 in copper, TiN and AuAl₂, and in an earlier test by 38 in VN."}, "notes": ["The spectrum is that of independent particles, without local fields or spin–orbit coupling. The free electrons' damping isn't calculated, but taken as 0.1 eV. The transitions between bands are smeared by 0.1 eV, and their lifetimes, which would smooth peaks and dips, are left out.", "A reflectance is a flat surface's at normal incidence, and the colour is that of its mirror reflection in daylight. They and ε are means over polarisations. The film is free-standing and has that mean ε, and the sunlight is AM1.5G. The sphere is far smaller than the wavelength, and a value for a range is a mean over photon energy. The dip is the lowest clear local minimum from 390 to 750 nm, and its place is only rough.", "r²SCAN puts the filled d bands of Cu too high, so any transitions from them begin too low, in a true metal by some tenths of an eV.", "The lowest plasmon is taken as the first energy at which ε₁ rises through zero with an ε₂ under 2, or under 5 if that zero is sharp. The strongest peak of energy loss can lie far higher. Over 8 eV ε₁ often grazes zero, so the plasmon can be many eV wide, and another zero could have counted. Its energy hasn't been tested against measurement.", "The remaining notes are on the crystal's structure and ground state.", "r²SCAN puts grey tin, the reference for Sn, about 0.1 eV per atom too far below white tin, the metal (against the real difference in Mehl et al., arXiv:2010.07168). So a metal's formation energy can be about 0.1 eV too high for each Sn atom, as our fit to measured intermetallics also finds, with a wide scatter. That changes its energy above the hull only where elemental Sn is a competing phase."], "structure": {"cell": {"a": 4.475, "c": 10.877}, "sites": [["Ca", "2g", 0, 0.5, 0.2394], ["Cu", "1a", 0, 0, 0], ["Cu", "2g", 0, 0.5, 0.6318], ["Au", "1b", 0.5, 0.5, 0], ["Sn", "1c", 0.5, 0.5, 0.5], ["Sn", "1d", 0, 0, 0.5], ["Sn", "2g", 0, 0.5, 0.8628]], "relaxed_in": "r²SCAN", "starting_structure": "a calculated one from the Alexandria database"}, "values": {"unscreened_plasma_energy_of_free_electrons_eV": 5.78, "least_unscreened_plasma_energy_over_polarisations_eV": 5.3, "polarisation_of_plasmon_and_onset": "across c", "lowest_plasmon_eV": 12.19, "interband_onset_eV": null, "reflectance_percent": {"450 nm": 49, "550 nm": 42, "633 nm": 59, "650 nm": 61}, "permittivity_at_633_nm": {"ε1": -6.9, "ε2": 9.8}, "dip_in_reflectance": {"wavelength_nm": 520, "reflectance_percent": 38}, "interband_ε2": {"0.5 eV": 50, "0.75 eV": 35, "1 eV": 20, "1.25 eV": 24, "1.5 eV": 17, "2 eV": 8.8, "3 eV": 12, "5 eV": 5.7}, "plasmonic_quality_−ε1/ε2_at_633_nm": 0.7, "colour_CIELAB": {"L*": 73, "a*": 14, "b*": -3, "C*": 14}, "sunlight_absorbed_by_an_opaque_piece_percent": 36, "daylight_through_a_10_nm_film_percent": 42, "width_of_hyperbolic_range_eV": 0.0, "absorption_of_a_small_sphere_in_water_um2_per_um3": {"400 to 700 nm": 21, "700 to 1350 nm": 5.5}, "mean_interband_ε2_from_800_to_2500_nm": 28}, "ground_state": {"method": "r²SCAN", "program": "dft", "energy_above_hull_meV_per_atom": 59, "magnetic_order": "none"}, "notes_on_the_results": {"notes": ["The free electrons' plasma energy is 5.78 eV (6.0 across c and 5.3 along c). The plasmon is given for light polarised across c, where the crystal conducts best. That polarisation's ε₁ first rises through zero at 2.33 eV, but with an ε₂ of 9.7 that is too damped to count as a plasmon. The lowest zero that is sharp, or has little loss, is the plasmon at 12.19 eV.", "Up to 8 eV, the mean ε₂ of the transitions between bands has a local peak of 14 at 2.6 eV. For light polarised across c, the ε₂ of the transitions between bands is already over 1 at 0.3 eV, the lowest energy that is looked at, so no onset is given. A clear window, in which it stays under 1 just above the plasmon, is looked for only where the plasmon lies under 5 eV.", "At 633 nm, by axis, ε is −8.6 + 11i across c and −3.5 + 7.0i along c. Depending on the polarisation, it reflects 64% across c and 50% along c, a contrast of 14 points.", "Between 0.5 and 5 eV, a small sphere of it in water absorbs with its most prominent peak at 2.12 eV, where its cross-section for each volume is 26 μm² per μm³ and ε is −0.85 + 6.6i for the polarisation that absorbs most. By 5 eV that cross-section has risen further, to 93. The sphere's plasmon needs ε₁ near −3.5 and a small ε₂.", "From 2.53 eV to 3.45 eV, ε₁ is negative for one polarisation and positive for another, and that is the widest of several such stretches. But to count as hyperbolic it has to be larger in size than ε₂ in both, and no such range is 0.05 eV wide. Within that stretch it comes nearest at 2.82 eV, where ε is −3.7 + 14i across c and 3.1 + 12i along c."]}, "run_times": {"this_property": ["r²SCAN single point with independent-particle optics (10 atoms, 294 k-points, 147-point k-mesh for the optics, 150 bands, k·p interpolation between the k-points): 95 s on 4 vCPUs (AMD EPYC)."]}}